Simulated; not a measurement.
{"formula": "CoP3", "space_group": "Im-3", "property": "point defect", "of": {"defect": "O on P's site"}, "method": {"name": "r²SCAN supercell at one k-point, searched from several starting structures in PBEsol, corrected for its size, and set against HSE06's band edges", "program": "VASP 6.6.1, with our DFT code for the band edges and the permittivity, and pydefect 0.10.1 for the correction", "known_error": "Twenty donors' levels were 0.15 eV from measured ones on average, but the seven deeper than 0.1 eV were 0.4 off and the worst 1.4; formation energies were 0.5 eV off for Schottky and Frenkel pairs, nearly all in halides, and a like calculation of neutral oxygen vacancies was 0.8 eV off; those tests had no host whose gap r²SCAN closes."}, "notes": ["O₂ is taken as no richer than at 1000 K and 1 bar, and all else is at 0 K."], "caution": "Some of these results are doubtful; see the notes after them.", "values": {"host_band_gap_eV": 0.19, "stable_charges": [0, -1], "transition_levels": [{"charges": "0/-1", "above_valence_band_eV": 0.01, "below_conduction_band_eV": 0.18, "kind": "shallow acceptor"}], "formation_energy_with_fermi_level_at_valence_band_top_eV": {"0": 2.09, "-1": 2.1}, "formation_energy_with_fermi_level_in_mid_gap_eV": 2.0, "growth_for_these_energies": {"favours_the_defect": "most", "chemical_potentials_from_elements_at_0_K_eV": {"O": -2.89, "P": -0.49}, "in_equilibrium_with": ["solid CoP₂ from the Materials Project", "solid CoP₂O₆ from the Materials Project"]}}, "structure": {"cell": {"a": 7.69}, "sites": [["Co", "8c", 0.25, 0.25, 0.25], ["P", "24g", 0, 0.1455, 0.3478]], "relaxed_in": "r²SCAN", "starting_structure": "a measured one from the Crystallography Open Database"}, "ground_state": {"method": "r²SCAN", "program": "our DFT code", "energy_above_hull_meV_per_atom": 0, "magnetic_order": "none"}, "notes_on_the_results": {"notes": ["Charges from +1 to −1 were calculated, in a supercell of 64 atoms whose images lie 10.9 Å apart. There, at one mean-value k-point, away from Γ, VASP relaxed twelve defect structures with PBEsol, and then, with r²SCAN, the best at each charge that the defect held. A relaxation stops, often at its first step in the second functional, once it is predicted to gain under 4 meV more in the first or 8 meV in the second, and that gain is counted. One that runs out of steps may have up to 50 meV left. The size correction (after Kumagai and Oba) uses a static permittivity of 16.8, from our DFT code's perturbation theory with r²SCAN. That functional gives this crystal next to no gap, so the permittivity is a rough one, from a coarse k-mesh that avoids the points of high symmetry, and with the response to a field in HSE06.", "Aligned by the mean electrostatic potential, HSE06's valence-band top lies 0.15 eV below r²SCAN's, and its conduction-band bottom 0.15 eV above r²SCAN's, whose bands overlap by 0.11 eV with the supercell's settings. Since its bands meet or nearly do, r²SCAN's edges needn't be the same states as HSE06's, so whatever rests on them is rough. Unless it is said below, a deep level stays put while those edges move, so its depth changes by that edge's shift.", "The level (0/−1) is shallow: no deeper state of its hole was found by a search that began in PBEsol, and a hydrogen-like model with a calculated band mass of 0.16 free-electron masses binds it by under 0.01 eV.", "At a charge of −1, it has 1 P at 1.62 Å and 2 Co at 2.21 Å, where P had 2 Co at 2.22 Å and 2 P at 2.24 to 2.34 Å (of which 1 P is now 3.65 Å away), and lies 0.6 Å off the site, and one P atom has moved 0.9 Å away from the defect's site.", "This method can miss carriers that trap themselves on low-spin Co in its oxides, so it may miss one on Co here, and a shallow level may in truth be deep. At a charge of −1 the extra electrons spread widely from each of the search's usual starting structures that settled in PBEsol, whose conduction band lies too low. So four distorted starting structures were relaxed again at a k-point where that band lies 0.24 eV higher. The lowest structure that kept those electrons localised was relaxed in r²SCAN at the usual k-point, and kept them there too.", "These numbers aren't settled, and are only for information. With the Fermi level at the valence-band top, the formation energy came out at 3.06 eV at a charge of +1.", "With so narrow a gap in r²SCAN the bands are far from parabolic, so the band mass is rough, and so is a shallow level's depth. Only the nearest neighbours are listed, so longer bonds may be left out. HSE06 may make the gap of a non-magnetic compound of Co far too wide, as it does pyrite's by over 1 eV, so levels may lie nearer one edge or both than is given. The edges' error also passes into the formation energies of charged states, and of those with a shallow or localised carrier.", "The remaining notes are on the crystal's structure and ground state.", "The ground state's bands, in r²SCAN, touch or overlap only slightly, and that functional can close a real gap."]}, "run_times": {"this_property": ["Our DFT code, r²SCAN single point (16 atoms, 4×4×4 k-mesh): 7 s on 4 vCPUs (AMD EPYC).", "Our DFT code, HSE06 single point with band energies, 2 runs (16 atoms, 4×4×4 k-mesh): 35 s (bands at 1 k-point) and 47 s (bands at 2 k-points) on 16 vCPUs (AMD EPYC).", "Our DFT code, r²SCAN single point with band energies (16 atoms, 5×5×5 k-mesh, bands at 4 k-points): 6 s on 4 vCPUs (AMD EPYC).", "Our DFT code, r²SCAN DFPT permittivity and Born charges with their ground state (16 atoms, 32 k-points): 5.9 min on 4 vCPUs (AMD EPYC).", "Our DFT code, HSE06 DFPT permittivity and Born charges with their ground state (16 atoms, 32 k-points): 19 min on 16 vCPUs (AMD EPYC).", "Our DFT code, r²SCAN DFPT Γ-point phonons with their ground state (16 atoms, 32 k-points): 17 min on 16 vCPUs (AMD EPYC).", "pydefect, finite-size charge corrections, 13 runs: 2 to 3 s each on 4 vCPUs, summing to 30 s.", "Its runs, timed or not, include those on the perfect crystal, and any on an element, but not those behind its hull of competing phases."]}}